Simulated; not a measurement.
{"formula": "Ba11Bi9O30", "space_group": "P-1", "property": "Bader charges", "method": {"name": "r²SCAN, with Bader's analysis of the density", "program": "our DFT code", "known_error": "In our tests on over 100 crystals, our DFT code's and VASP's mean charges of an element differed by 0.01 e in the median, and by about 0.3 e at most, in perchlorates, where our DFT code's match a calculation with all the electrons."}, "notes": ["Sites are numbered by element in the order of the structure's list, and are given only where an element's atoms differ by 0.05 e or more.", "A Bader charge is not an oxidation state: in a salt it's usually smaller, and in an alloy it also counts how the atoms share the space.", "Our own script averages the atoms' charges, and gives any maximum of the density on a bond between two like atoms of a non-metal or metalloid to those atoms.", "Electrons between the atoms, as in an electride, count as an atom's unless the density has a maximum there.", "The values leave out spin–orbit coupling."], "caution": "The crystal's structure or ground state is in some doubt; see the notes after the results.", "structure": {"cell": {"a": 8.767, "b": 10.662, "c": 10.698, "alpha": 80.28, "beta": 66.08, "gamma": 66.43}, "sites": [["Ba", "1a", 0, 0, 0], ["Ba", "2i", 0.0402, 0.3047, 0.1079], ["Ba", "2i", 0.1526, 0.895, 0.3015], ["Ba", "2i", 0.2482, 0.5022, 0.4999], ["Ba", "2i", 0.3609, 0.0935, 0.696], ["Ba", "2i", 0.4488, 0.6932, 0.9009], ["Bi", "1d", 0.5, 0, 0], ["Bi", "2i", 0.0977, 0.596, 0.2049], ["Bi", "2i", 0.1987, 0.2002, 0.4014], ["Bi", "2i", 0.306, 0.7947, 0.5955], ["Bi", "2i", 0.3945, 0.3969, 0.8017], ["O", "2i", 0.0084, 0.2048, 0.8502], ["O", "2i", 0.0294, 0.3439, 0.5855], ["O", "2i", 0.0677, 0.7779, 0.6014], ["O", "2i", 0.1344, 0.4387, 0.7788], ["O", "2i", 0.1998, 0.3871, 0.2657], ["O", "2i", 0.2301, 0.5288, 0.9953], ["O", "2i", 0.2105, 0.0054, 0.531], ["O", "2i", 0.1841, 0.8479, 0.7976], ["O", "2i", 0.2956, 0.9423, 0.0206], ["O", "2i", 0.3391, 0.6178, 0.1874], ["O", "2i", 0.3739, 0.2007, 0.9234], ["O", "2i", 0.3563, 0.0716, 0.2093], ["O", "2i", 0.3994, 0.5857, 0.6577], ["O", "2i", 0.4355, 0.7383, 0.3853], ["O", "2i", 0.4544, 0.183, 0.4203]], "relaxed_in": "r²SCAN", "starting_structure": "a calculated one from the Materials Project"}, "values": {"mean_charges_e": {"Ba": 1.6, "Bi": 2.3, "O": -1.27}, "charges_of_unlike_sites_e": {"Ba1": 1.55, "Ba2": 1.6, "Ba3": 1.6, "Ba4": 1.6, "Ba5": 1.6, "Ba6": 1.6, "Bi1": 2.52, "Bi2": 2.49, "Bi3": 2.08, "Bi4": 2.48, "Bi5": 2.04}, "mean_basin_volumes_Å3": {"Ba": 23.9, "Bi": 14.2, "O": 14.9}}, "ground_state": {"method": "r²SCAN", "program": "our DFT code", "energy_above_hull_meV_per_atom": 3, "magnetic_order": "none"}, "notes_on_the_results": {"notes": ["The remaining notes are on the crystal's structure and ground state.", "The crystal's relaxation moved far from the starting structure.", "The ground state's Fermi level lies about 0.2 eV below a gap of about 0.7 eV, with 1 hole between them for every 50 atoms.", "By the formula's charges, its Bi has a partly filled s shell, so in the real crystal those ions may split into two valences and open a gap. In our tests BaBiO₃, SrBiO₃ and BiO₂ were metals with one Bi site, but had gaps in lower forms with two."]}, "run_times": {"this_property": ["Our DFT code, r²SCAN single point with Bader charges (50 atoms, 144 k-points): 2.1 min on 16 vCPUs (AMD EPYC)."]}}